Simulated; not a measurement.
{"formula": "MgPt5Sb", "space_group": "P4/mmm", "property": "electric field gradients and quadrupole couplings", "method": {"name": "r²SCAN", "program": "dft", "known_error": "These runs use's own PAW data, which differ from the ground state's."}, "notes": ["The gradients are for atoms at rest. Vzz is the tensor's principal value of largest size. A coupling is the size of eQVzz/h, for the isotope's tabulated quadrupole moment Q (Stone, IAEA, INDC(NDS)-0833, 2021). A site's number counts its element's sites in the structure's order.", "Spin–orbit coupling is left out, which can move the gradients at and beside Pt and Sb. In our tests it moved some heavy elements' by next to nothing, and Bi's in Bi₂Se₃ by over half."], "caution": "Some of these results are doubtful; see the notes after them.", "structure": {"cell": {"a": 3.955, "c": 7.584}, "sites": [["Mg", "1a", 0, 0, 0], ["Pt", "1c", 0.5, 0.5, 0], ["Pt", "4i", 0, 0.5, 0.2595], ["Sb", "1d", 0.5, 0.5, 0.5]], "relaxed_in": "r²SCAN", "starting_structure": "a calculated one from the Alexandria database"}, "values": {"sites": {"Mg": {"Vzz_1e21_V_per_m2": -0.16, "asymmetry": 0.0, "isotope": "25Mg", "quadrupole_coupling_size_MHz": 0.781, "highest_NQR_line_MHz": 0.234}, "Pt1": {"Vzz_1e21_V_per_m2": -9.3, "asymmetry": 0.0, "Vzz_axis": "along c"}, "Pt2": {"Vzz_1e21_V_per_m2": 9.22, "asymmetry": 0.12, "Vzz_axis": "along c"}, "Sb": {"Vzz_1e21_V_per_m2": -1.1, "asymmetry": 0.0, "isotope": "121Sb", "quadrupole_coupling_size_MHz": 14.5, "highest_NQR_line_MHz": 4.34}}}, "ground_state": {"method": "r²SCAN", "program": "dft", "energy_above_hull_meV_per_atom": 0, "magnetic_order": "none"}, "notes_on_the_results": {"notes": ["By Löwdin's projections in the DFT code, Pt1's d orbitals hold 9.16 electrons, and dxy + dx²−y² − (dxz + dyz)/2 − dz² is +0.10, with z along the axis of Vzz; Pt2's d orbitals hold 9.12 electrons, and dxy + dx²−y² − (dxz + dyz)/2 − dz² is −0.06, with z along the axis of Vzz. These counts move charge from anions to cations, so they compare only between sites with like neighbours, and to about 0.03 electron. A positive imbalance makes Vzz more positive, but uneven p orbitals, which aren't counted, often outweigh it.", "The gradient at Pt1 and Pt2 is what is left of large parts that cancel.", "At Mg and Sb, a coarser mesh of k-points may change the gradient by up to a quarter, or by 0.04 × 10²¹ V/m² where it is small.", "We haven't compared a gradient at Pt1 and Pt2 with measurement, so the known error doesn't cover it."]}, "run_times": {"this_property": ["r²SCAN single point with electric field gradients (7 atoms, 3,388 k-points): 47 s on 4 vCPUs (Intel Xeon).", "r²SCAN single point with electric field gradients on a coarser k-mesh as a check (7 atoms, 1,536 k-points): 74 s on 4 vCPUs (Intel Xeon).", "r²SCAN single point (7 atoms, 810 k-points): 22 s on 4 vCPUs (AMD EPYC).", "Together these used 9.5 vCPU-minutes."]}}